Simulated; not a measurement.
{"formula": "In", "space_group": "P4_132", "property": "Bader charges", "method": {"name": "r²SCAN, with Bader's analysis of the density", "program": "our DFT code", "known_error": "In our tests on over 100 crystals, our DFT code's and VASP's mean charges of an element differed by 0.01 e in the median, and by about 0.3 e at most, in perchlorates, where our DFT code's match a calculation with all the electrons."}, "notes": ["Sites are numbered by element in the order of the structure's list, and are given only where an element's atoms differ by 0.05 e or more.", "A Bader charge is not an oxidation state: in a salt it's usually smaller, and in an alloy it also counts how the atoms share the space.", "Our own script averages the atoms' charges, and gives any maximum of the density on a bond between two like atoms of a non-metal or metalloid to those atoms.", "Electrons between the atoms, as in an electride, count as an atom's unless the density has a maximum there."], "caution": "The crystal's structure or ground state is in some doubt; see the notes after the results.", "values": {"mean_charges_e": {"In": 0.0}, "charges_of_unlike_sites_e": {"In1": -0.04, "In2": 0.03}, "mean_basin_volumes_Å3": {"In": 27.1}}, "structure": {"cell": {"a": 8.15}, "sites": [["In", "8c", 0.0378, 0.0378, 0.0378], ["In", "12d", 0.125, 0.1811, 0.4311]], "relaxed_in": "r²SCAN", "starting_structure": "a calculated one from the Open Quantum Materials Database"}, "ground_state": {"method": "r²SCAN", "program": "our DFT code", "energy_above_hull_meV_per_atom": 23, "magnetic_order": "none"}, "notes_on_the_results": {"notes": ["The remaining notes are on the crystal's structure and ground state.", "Another structure of this formula, a measured one (COD 2100456) in space group I4/mmm, lies 23 meV per atom below the crystal."]}, "run_times": {"this_property": ["Our DFT code, r²SCAN single point with Bader charges (20 atoms, 256 k-points): 17 s on 16 vCPUs (Intel Xeon)."]}}